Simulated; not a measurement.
{"formula": "CsAuBr3", "space_group": "I4/mmm", "property": "the gap in a hybrid whose exact exchange follows the crystal's screening at every distance", "method": {"name": "a range-separated dielectric-dependent hybrid, starting from the crystal as relaxed in r²SCAN+rVV10", "program": "dft", "run_in": "DD-RSH-CAM", "by_quantity": ["band gap: DD-RSH-CAM; without spin–orbit coupling, which may invert its bands"], "in_general": "DD-RSH-CAM (Chen et al., 2018, Phys. Rev. Materials 2, 073803) has full exact exchange at short range, and at long range a share 1/ε∞, by r²SCAN. Elements beyond Ni bring spin–orbit coupling, except beside some lanthanides. Zero-point motion is omitted. On 37 semiconductors without O or Cu, at measured cells, its mean error was 0.16 eV, and plain HSE06's 0.22. Many oxides' gaps are 0.5 to 1 eV too wide. The DFT code gives the permittivity, the screening and the levels. Our own scripts fit the range, and find the band edges, taking levels between the k-mesh's points from a like hybrid of shorter range.", "caveats": ["Where a band edge is made of d levels whose shell isn't full, DD-RSH-CAM's gap can be far too wide: by 1 to 3 eV in the monoxides from MnO to NiO (Liu et al., 2020, J. Phys.: Condens. Matter 32, 015502). In our tests it is 0.7 eV too wide in TiO₂, whose shell is empty, and in LiCoO₂, whose cobalt has no moment, it is 6.5 eV where HSE06 gives 4.2."]}, "notes": ["Where a band edge is made of d levels whose shell isn't full, DD-RSH-CAM's gap can be far too wide: by 1 to 3 eV in the monoxides from MnO to NiO (Liu et al., 2020, J. Phys.: Condens. Matter 32, 015502). In our tests it is 0.7 eV too wide in TiO₂, whose shell is empty, and in LiCoO₂, whose cobalt has no moment, it is 6.5 eV where HSE06 gives 4.2."], "caution": "Some of these results are doubtful; see the notes after them.", "values": {"band_gap_by_DD-RSH-CAM_in_eV": null, "excess_of_the_least_direct_gap_over_the_band_gap_by_DD-RSH-CAM_in_eV": null, "electronic_permittivity_by_r²SCAN": 12.51, "inverse_range_of_the_screening_in_Å⁻¹": 1.06}, "structure": {"cell": {"a": 7.677, "c": 11.26}, "sites": [["Cs", "4d", 0, 0.5, 0.25], ["Au", "2a", 0, 0, 0], ["Au", "2b", 0, 0, 0.5], ["Br", "4e", 0, 0, 0.2174], ["Br", "8h", 0.2704, 0.2704, 0]], "relaxed_in": "r²SCAN+rVV10", "starting_structure": "a calculated one from the Materials Project"}, "notes_on_the_results": {"notes": ["The DFT code calculated the crystal as relaxed in r²SCAN+rVV10, with no atom moved, and made its orbitals self-consistent in the dielectric-dependent hybrid DD-RSH-CAM. Here its share of exact exchange falls from 100% at short range to 8.0% at long range, and the rest is PBE's. The share is half way down when two electrons are 0.45 Å apart.", "The share at long range is the inverse of the electronic permittivity, which by perturbation theory in r²SCAN is 12.5, the mean of the principal values 4.2, 16.7 and 16.7. One share is a rough description of screening that differs so much by direction.", "The inverse range, μ = 1.06 Å⁻¹, is fitted to the screening, as calculated at 1386 wavevectors in the random-phase approximation on r²SCAN's bands.", "Band gap in DD-RSH-CAM, without spin–orbit coupling: 0.83 eV, indirect, from a point near k = (0.4, 0, 0) to a point near k = (0.49, 0, 0.08). At their nearest, the two edges' k-points lie 0.09 Å⁻¹ apart. The least direct gap is 0.89 eV, at a point near k = (0.45, 0, 0.03). Here k is in the reciprocal axes of the conventional cell.", "The gap with the coupling isn't given. With the coupling, r²SCAN's gap is 0.41 eV, but it may be one between inverted bands, which this hybrid would misjudge. In an ordinary gap the coupling makes about the same change in r²SCAN and in the hybrid, and that couldn't be shown here."], "on_the_method": {"caveats": ["The gap with the coupling isn't given. With the coupling, r²SCAN's gap is 0.41 eV, but it may be one between inverted bands, which this hybrid would misjudge."]}}, "run_times": {"this_calculation": ["r²SCAN DFPT permittivity and Born charges with their ground state (10 atoms, 5×5×5 k-mesh, 14×14×14 k-mesh for the density and further k-points of its own for the field's response): 69 s on 16 vCPUs (AMD EPYC).", "RPA@r²SCAN dielectric matrix at one q-point with its ground state (10 atoms, 1 k-point, 1,384 empty bands, 150 eV screening cutoff): 15 s on 16 vCPUs (AMD EPYC).", "DD-RSH-CAM single point (10 atoms, 75 k-points): 64 s on 16 vCPUs (AMD EPYC).", "DD-RSH-CAM's screened stand-in single point with band energies (10 atoms, 75 k-points, bands at 3 k-points): 98 s on 16 vCPUs (AMD EPYC).", "r²SCAN+SOC single point with band energies (10 atoms, 75 k-points, with a search for the band edges over many further k-points): 71 s on 16 vCPUs (AMD EPYC).", "Together these used 85 vCPU-minutes."]}}